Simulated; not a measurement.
{"formula": "SrAl3(BO3)4", "space_group": "R32", "property": "electric field gradients and quadrupole couplings", "method": {"name": "r²SCAN", "program": "dft", "known_error": "In our tests on 74 crystals, none a known magnet or with a U, 83 quadrupole couplings lay typically 10% from the measured ones, but small ones can be far off, and in four salts with nearly degenerate d orbitals Fe's Mössbauer splittings were mostly 1.6 to 3 times too large."}, "notes": ["The gradients are for atoms at rest. Vzz is the tensor's principal value of largest size. A coupling is the size of eQVzz/h, for the isotope's tabulated quadrupole moment Q (Stone, IAEA, INDC(NDS)-0833, 2021). A site's number counts its element's sites in the structure's order.", "The gradients are those of the magnetic state, whose order, uneven filling of the orbitals or slight distortion can give a site a gradient or an asymmetry that the structure's symmetry forbids. Where it makes a site's atoms differ, the largest is given. An NQR line leaves out the hyperfine field of that order, which would split it.", "The remaining notes are on the crystal's structure and ground state.", "By the formula's charges, its anions' p bands have holes, which r²SCAN tends to spread too far. A real crystal would probably trap those, on single anions or between two, and so have a wider gap.", "r²SCAN can choose the wrong magnetic order, or give one to a crystal that really has none."], "caution": "Some of these results are doubtful; see the notes after them.", "values": {"sites": {"Sr": {"Vzz_1e21_V_per_m2": -2.85, "asymmetry": 0.0, "isotope": "87Sr", "quadrupole_coupling_size_MHz": 21.0, "highest_NQR_line_MHz": 3.5}, "Al": {"Vzz_1e21_V_per_m2": 1.26, "asymmetry": 0.02, "Vzz_axis": "at 81° to its shortest bond (to O)", "isotope": "27Al", "quadrupole_coupling_size_MHz": 4.47, "highest_NQR_line_MHz": 1.34}, "B1": {"Vzz_1e21_V_per_m2": 2.99, "asymmetry": 0.0, "isotope": "11B", "quadrupole_coupling_size_MHz": 2.94, "highest_NQR_line_MHz": 1.47}, "B2": {"Vzz_1e21_V_per_m2": 2.71, "asymmetry": 0.13, "isotope": "11B", "quadrupole_coupling_size_MHz": 2.66, "highest_NQR_line_MHz": 1.33}, "O1": {"Vzz_1e21_V_per_m2": -6.14, "asymmetry": 0.9, "isotope": "17O", "quadrupole_coupling_size_MHz": 3.8, "highest_NQR_line_MHz": 1.02}, "O2": {"Vzz_1e21_V_per_m2": -5.49, "asymmetry": 0.99, "isotope": "17O", "quadrupole_coupling_size_MHz": 3.4, "highest_NQR_line_MHz": 0.9}, "O3": {"Vzz_1e21_V_per_m2": 5.92, "asymmetry": 0.26, "isotope": "17O", "quadrupole_coupling_size_MHz": 3.66, "highest_NQR_line_MHz": 1.08}}}, "structure": {"cell": {"a": 9.328, "c": 7.45}, "sites": [["Sr", "3a", 0, 0, 0], ["Al", "9d", 0.5585, 0, 0], ["B", "3b", 0, 0, 0.5], ["B", "9e", 0.4394, 0, 0.5], ["O", "9e", 0.589, 0, 0.5], ["O", "9e", 0.8519, 0, 0.5], ["O", "18f", 0.0361, 0.2256, 0.1982]], "relaxed_in": "r²SCAN", "starting_structure": "a calculated one from the Alexandria database"}, "ground_state": {"method": "r²SCAN", "program": "dft", "energy_above_hull_meV_per_atom": 64, "magnetic_order": "ferromagnetic", "kind_of_order_is_decided_in_this_method": false}, "notes_on_the_results": {"notes": ["Among the atoms of Al, Vzz lies along 3 different directions.", "By Löwdin's projections, Al's p orbital along the axis of Vzz holds 0.38 electrons, and the two across it 0.41 each on average. These counts move charge from anions to cations, so they compare only between sites with like neighbours, and to about 0.03 electron. In our tests an imbalance of under 0.2 electron followed the gradient poorly.", "Where the asymmetry is near 1, Vzz's sign and axis say little.", "The remaining notes are on the crystal's structure and ground state.", "The magnetic order is undecided, since a rougher run with opposed spins, which are slight within the atomic spheres, ended near or below parallel spins and wasn't followed up."]}, "run_times": {"this_property": ["r²SCAN single point with electric field gradients (20 atoms, 208 k-points, spin-polarised): 16 s on 16 vCPUs (AMD EPYC).", "r²SCAN single point (20 atoms, 208 k-points, spin-polarised): 24 s on 16 vCPUs (AMD EPYC).", "Together these used 11 vCPU-minutes."]}}